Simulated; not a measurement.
{"material": "amorphous As₂₈In₁₂Se₆₀", "nominal_atomic_percent": {"As": 28.0, "In": 12.0, "Se": 60.0}, "how_its_cells_were_made": "A learned potential (a NEP) cooled 6 melts of about 100 atoms (starting temperature 1200 K) at 0.7 K/ps, under 0.3 GPa, and another, PET-MAD, annealed them. VASP, in r²SCAN+rVV10 without spin, then relaxed each glass's atoms and volume at 0 K. The melts were cooled under a load, which was chosen to bring six trial glasses near their measured densities. So fast a quench leaves more disorder than a real glass has, and the composition may really crystallise or unmix.", "cell": "Number 1 of 6. One cell's values scatter about the glass's.", "atoms_in_the_cell": {"As": 28, "In": 12, "Se": 60}, "structure": {"method": "A learned potential's quench, last relaxed in r²SCAN+rVV10 by our DFT code.", "cubic_cell_side_angstrom": 14.17, "positions_angstrom": {"As": [[10.63, 6.11, 8.4], [6.01, 1.95, 3.22], [13.48, 6.56, 2.14], [6.99, 0.07, 10.84], [6.3, 5.76, 3.46], [3.89, 9.89, 1.24], [6.05, 6.72, 10.83], [2.12, 10.02, 4.26], [7.76, 9.51, 3.03], [2.52, 13.12, 0.37], [3.59, 4.9, 8.31], [3.04, 3.22, 3.99], [1.2, 4.47, 0.37], [4.88, 3.04, 10.03], [10.49, 13.09, 7.93], [0.88, 13.01, 5.34], [10.27, 8.2, 1.86], [5.53, 8.01, 5.8], [8.13, 8.84, 12.6], [6.7, 12.24, 8.48], [13.85, 12.01, 10.11], [11.62, 3.32, 6.76], [2.85, 1.41, 0.43], [9.11, 5.93, 0.24], [14.16, 8.45, 9.19], [8.09, 9.52, 10.16], [11.11, 12.88, 1.47], [0.43, 2.88, 11.56]], "In": [[11.7, 0.43, 4.61], [9.38, 1.87, 2.03], [6.58, 3.02, 13.62], [12.04, 9.4, 11.8], [14.07, 0.87, 8.35], [4.88, 0.65, 6.5], [9.16, 2.6, 8.84], [12.96, 1.86, 1.26], [11.48, 7.62, 5.11], [1.72, 10.32, 12.52], [1.96, 6.49, 5.71], [5.31, 11.62, 12.63]], "Se": [[7.6, 7.45, 9.09], [13.99, 7.86, 4.22], [13.0, 4.26, 0.06], [1.84, 9.73, 9.98], [3.0, 12.28, 4.47], [6.44, 0.02, 4.56], [12.46, 8.37, 0.88], [4.62, 7.64, 3.61], [13.42, 11.54, 12.55], [5.84, 10.46, 9.96], [7.83, 11.03, 6.68], [2.78, 8.96, 6.36], [6.8, 0.96, 1.15], [8.98, 1.3, 11.07], [11.83, 3.12, 9.14], [1.29, 5.45, 8.08], [10.57, 6.18, 3.14], [10.27, 8.25, 7.3], [7.55, 11.06, 1.42], [9.15, 3.63, 13.86], [10.27, 9.87, 3.67], [1.93, 1.43, 2.66], [14.13, 10.8, 4.92], [6.75, 6.56, 0.97], [11.57, 2.8, 3.33], [7.61, 12.77, 12.62], [4.45, 12.66, 7.91], [4.65, 12.3, 1.15], [2.02, 4.51, 12.22], [10.02, 10.19, 13.14], [1.24, 12.85, 7.72], [4.46, 5.44, 6.14], [6.74, 4.39, 10.87], [8.85, 4.78, 7.43], [6.25, 2.15, 8.27], [13.55, 1.99, 6.07], [9.56, 13.58, 3.2], [11.78, 12.41, 6.13], [6.28, 10.45, 5.0], [10.86, 0.65, 14.17], [7.93, 3.31, 3.73], [5.11, 5.01, 0.28], [7.66, 6.84, 5.0], [0.69, 1.17, 13.43], [1.33, 6.83, 0.77], [3.95, 6.8, 9.75], [12.49, 5.63, 6.85], [2.94, 12.75, 12.14], [1.11, 4.62, 4.07], [13.22, 13.58, 2.49], [12.21, 13.86, 9.85], [13.31, 7.3, 11.12], [4.43, 9.2, 13.14], [9.58, 0.82, 6.85], [1.75, 1.87, 9.88], [5.21, 1.41, 12.02], [12.39, 10.32, 9.17], [2.72, 1.98, 6.05], [9.11, 6.68, 12.13], [1.55, 10.07, 0.95]]}}, "density": {"method": "The volume that VASP's r²SCAN+rVV10 gave after the learned potential's quench.", "known_error": "It was about 4% under the measured density in 32 chalcogenide glasses and films.", "g_per_cm3": 4.79}, "thermal_conductivity": {"method": "Calculated by the harmonic theory of Allen and Feldman, in r²SCAN+rVV10 without spin, by our plane-wave PAW DFT code. That relaxed the cell's atoms again at its volume, to 0.003 eV/Å, and found its force constants by perturbation theory, at 300 eV and Γ. They were interpolated to 4×4×4 wavevectors, with the long-ranged forces of the Born charges. A mode's diffusivity sums its couplings to the others by the heat flux, and we gave that sum's delta function a Gaussian's standard deviation of 0.39 meV, which is four spacings of the lower half of the modes. The modes have Bose–Einstein statistics, and the structure is frozen at every temperature. Anharmonicity, the long free paths of sound waves, any electrons' heat and a film's interfaces are left out.", "known_error": "It usually reads low, and it failed its check on changes. For about 35 chalcogenide glasses and films at room temperature, it gave a median of about 0.75 of the measured value, and 0.6 to 1.15 for eight in ten. Most bulk selenides read about 0.7, as did Ge₂Sb₂Te₅, the best-measured film, while one laboratory's films and two Te-rich glasses mostly read high. It followed the changes among bulk Ge–Ga–Se glasses, but among like tellurides it did worse than assuming none. Other temperatures are unchecked, and many such glasses soften or crystallise below 600 K.", "cautions": ["Some of these results are doubtful; see the notes after them."], "at_300_k_w_per_m_k": 0.166, "along_x_y_and_z_at_300_k_w_per_m_k": [0.153, 0.177, 0.17], "by_temperature_w_per_m_k": {"100 K": 0.148, "150 K": 0.158, "200 K": 0.163, "250 K": 0.165, "300 K": 0.166, "400 K": 0.168, "500 K": 0.168, "600 K": 0.169}, "notes_on_the_results": {"cautions": ["In this cell, some interpolated modes away from Γ are imaginary, and are left out."]}}, "dielectric_response": {"method": "Perturbation theory in r²SCAN+rVV10 by our DFT code, on one shifted k-point, with the ions' part from the harmonic modes at Γ. One soft mode can dominate that part in a cell.", "known_error": "These weren't checked against measurements, and defect levels in a quenched cell's gap can inflate them. In 99 chalcogenide cells the electronic constant was a median 6% above that of a method in VASP, and the static one 9%.", "electronic_dielectric_constant": 8.71, "static_dielectric_constant": 18.1, "mean_born_charges_e": {"As": 1.96, "In": 3.1, "Se": -1.53}}, "run_times": ["r²SCAN+rVV10 relaxation, perturbation theory with a field and Allen–Feldman sums in our DFT code (100 atoms): 1,043 s on 16 vCPUs (AMD EPYC)."]}